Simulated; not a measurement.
{"formula": "Ga2GeTe", "space_group": "I-42d", "property": "point defect", "of": {"defect": "Te on Ge's site"}, "method": {"name": "HSE06 supercell at one k-point, with the atoms held where r²SCAN+rVV10 left them after a search in PBEsol, and corrected for its size", "program": "VASP 6.6.1, with our DFT code for the band gap and the permittivities, our DFT code for the step to the valence-band top, and pydefect 0.10.1 for the correction", "known_error": "This sort of defect wasn't checked systematically, but donors' levels deeper than 0.1 eV were 0.3 eV from measured ones on average, and anion vacancies' 0.5 eV. Any check of this hybrid's levels against measurement, here or in the notes, used r²SCAN's step from the supercell's highest filled level to the valence-band top. None was repeated with the hybrid's own step, which is used here. That step is calculated in our DFT code, and is taken to be the same in VASP."}, "notes": ["Charges from +2 to 0 were calculated, in a supercell of 48 atoms whose images lie 11.1 Å apart. There, at one mean-value k-point, away from Γ, VASP relaxed seven defect structures with PBEsol, and then, with r²SCAN+rVV10, the best at each charge that the defect held. A relaxation stops, often at its first step in the second functional, once it is predicted to gain under 4 meV more in the first or 8 meV in the second, and that gain is counted. One that runs out of steps may have up to 50 meV left. The size correction (after Kumagai and Oba) uses a static permittivity of 15.7 to 16.3 by axis.", "Only the nearest neighbours are listed, so longer bonds may be left out.", "The remaining notes are on the crystal's structure and ground state.", "Without spin–orbit coupling, a narrow gap in r²SCAN+rVV10 of a compound of Sb, Te, Hg or Tl can be too wide as well as too narrow.", "With spin–orbit coupling a gap in r²SCAN+rVV10 is usually too narrow, so it needn't be nearer the real one than the gap without."], "caution": "Some of these results are doubtful; see the notes after them.", "values": {"host_band_gap_eV": 1.13, "stable_charges": [2, 1, 0], "further_charges_may_be_stable": true, "transition_levels": [{"charges": "+2/+1", "above_valence_band_eV": null, "below_conduction_band_eV": null}, {"charges": "+1/0", "above_valence_band_eV": null, "below_conduction_band_eV": null}]}, "structure": {"cell": {"a": 5.934, "c": 11.879}, "sites": [["Ga", "8d", 0.2056, 0.25, 0.125], ["Ge", "4a", 0, 0, 0], ["Te", "4b", 0, 0, 0.5]], "relaxed_in": "r²SCAN+rVV10", "starting_structure": "a calculated one from the Alexandria database"}, "ground_state": {"method": "r²SCAN+rVV10", "program": "our DFT code", "energy_above_hull_meV_per_atom": 0, "magnetic_order": "none"}, "notes_on_the_results": {"notes": ["VASP then ran HSE06 on three of the defect's structures and on the perfect cell, with the atoms held. Those are the states that were stable in r²SCAN or might become so, and the hybrid hasn't tested any other charge. The valence-band top is the perfect cell's highest level, moved by HSE06's own step from its k-point to the true top, and the gap of 1.1 eV is HSE06's by our DFT code. These values leave out spin–orbit coupling, which narrows the ground state's gap by 0.17 eV. The step from the perfect cell's highest filled level to the valence-band top is 0.43 eV, by two HSE06 runs in our DFT code on r²SCAN+rVV10's structures: the perfect supercell at its one k-point, and the crystal's own cell on a k-mesh. Having only one k-point shifts that level, usually downwards through the exact exchange, and counting the step from it cancels that error.", "A carrier is widely spread in the hybrid. In so small a cell its exchange with itself and the size correction then make its level too deep, so that isn't settled.", "As the Fermi level rises through the gap, the defect's charge goes from +2 to +1, then 0. (+2/+1) isn't settled, and came out 1.01 eV above the valence-band top and 0.12 eV below the conduction-band bottom. (+1/0) isn't settled: at a charge of 0, a further electron may well be held like the one before it, but this method can't show by how much. It isn't known whether the defect can turn negative.", "Counting from the valence-band top, the study from r²SCAN+rVV10's energies, in the same gap, has (+2/+1) shallow, about 0.015 eV from the conduction-band bottom by a hydrogen-like model; (+1/0) shallow, under 0.01 eV from the conduction-band bottom by a hydrogen-like model.", "At a charge of +2, it has 4 Ga at 2.71 Å, where Ge had 4 Ga at 2.43 Å. At a charge of +1, with one unpaired electron, it has 4 Ga at 2.70 to 2.73 Å, where Ge had 4 Ga at 2.43 Å.", "At a charge of +1 a carrier has a wide orbital, which in so small a cell gains up to 0.10 eV too much by exchange with itself, so it may be bound that much less.", "These further numbers aren't settled. By HSE06's own states, at +2, +1 and 0, (+1/0) lies 0.05 eV inside the conduction band. The energy of so spread an electron depends on the cell. At its one k-point, the perfect crystal's lowest empty level lies 0.42 eV above the conduction-band bottom, and the electron gains up to 0.10 eV by exchange with itself."]}, "run_times": {"this_property": ["Our DFT code, r²SCAN single point, 2 runs (8 atoms): 12 s (75 k-points) and 16 s (200 k-points) on 4 vCPUs (Intel Xeon).", "Our DFT code, r²SCAN single point with band energies, 3 runs (8 atoms): from 6 s (5×5×5 k-mesh, bands at 4 k-points) to 23 s (147 k-points, bands at 3 k-points) on 4 vCPUs, summing to 51 s.", "Our DFT code, HSE06 single point with band energies (8 atoms, 75 k-points, bands at 3 k-points): 58 s on 16 vCPUs (AMD EPYC).", "Our DFT code, r²SCAN DFPT Γ-point phonons, permittivity and Born charges with their ground state (8 atoms, 200 k-points, further k-points of its own for the field's response): 3.3 min on 4 vCPUs (AMD EPYC 9R45).", "pydefect, finite-size charge corrections, 6 runs: 2 to 3 s each on 4 vCPUs, summing to 13 s.", "Our DFT code, HSE06 single point of the perfect supercell for the step to the valence-band top (48 atoms, 1 k-point): 27 s on 16 vCPUs (Intel Xeon).", "Our DFT code, HSE06 single point with band edges for the step to the valence-band top (8 atoms, 125 k-points): 24 s on 16 vCPUs (Intel Xeon).", "Its runs, timed or not, include those on the perfect crystal, and the semilocal search for the defect's structures."]}}